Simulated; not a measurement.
{"material": "amorphous Y₀.₇Mg₀.₃O₁.₃₅ on GaN", "family": "amorphous insulators on GaN and silicon carbide", "design": {"channel": "GaN", "host": "Y", "guest": "Mg", "share": 0.3, "nitrogen": 0}, "what": "one cell of amorphous Y₀.₇Mg₀.₃O₁.₃₅", "formula": "Mg13Y30O58", "method": "Quenched from the melt with the learned potential PET-MAD, which also gave the vibrations, and relaxed with its cell in r²SCAN (our DFT code). The gap with vibrations is from one snapshot, so its difference from the gap at rest is noisy. A gap is at Γ. It passes over one filled level for every 20 anions, and up to as many empty ones that are spread over fewer than ten atoms. The optical permittivity is from r²SCAN in VASP.", "check_against_measurements": {"summary": "Barriers for holes were compared with 18 photoemission values from three groups, mostly of simple oxides on GaN. A change of insulator within one group's values was 0.63 eV off, against 1.03 eV for predicting no change, but among the metal oxides alone it was hardly better than predicting no change. Barriers for electrons failed the same check (1.6 eV off, no better than no change), and oxynitrides, the interface's own dipole and the other properties are unchecked.", "properties": {"barrier for holes": {"bar": "missed, with an error in a change of 0.63 eV, where 0.5 was allowed and predicting no change gives 1.03", "least_change_taken_as_resolved": "0.65 eV"}}, "failed": {"barrier for electrons": "an error in a change of 1.63 eV, against a bar of 0.50 and 1.60 for predicting no change"}}, "known_limit": "Against 12 measured cases on GaN and SiC, ten of this method's conduction edges were within about 0.8 eV, as often high as low. MgO's was about 3 eV too low, and that of an oxide of Al and Ti 1.5 eV too high. So a change in the barrier for electrons between insulators was no better than predicting none.", "caveats": ["By our own rule, a cell is partly crystallised if its cations' strongest Bragg peak is over half a perfect crystal's. Glassy ones have 0.15 to 0.4 of it, and some lie between.", "The hybrid's gaps of these glasses can miss those of real films by about 2 eV either way. Silica's is 9.9 eV against a measured 8.9 (Afanas'ev and Stesmans, 2000), and MgO's barriers on GaN are 2.3 eV for holes and 0.1 for electrons, against a measured 1.2 and 2.8 (Supardan and colleagues, 2019)."], "quench_ps": 13.8, "partly_crystallised": false, "density_g_cm3": 4.526, "optical_permittivity_zz": 3.587, "gap_ev": {"r2scan": 3.977, "hse06": 4.93, "dielectric_dependent_pbe0": 5.917, "dielectric_dependent_pbe0_with_vibrations": 5.624}, "cations": {"Mg": {"anions_around": 4.385, "median_bond_angstrom": 1.998}, "Y": {"anions_around": 6.2, "median_bond_angstrom": 2.285}}, "largest_force_left_ev_angstrom": 0.013, "structure_from_learned_potential": {"lattice_angstrom": [[11.288, 0.0, 0.0], [0.0, 11.288, 0.0], [0.0, 0.0, 11.288]], "sites_fractional": [["Mg", 0.9581, 0.4702, 0.8977], ["Mg", 0.1566, 0.3089, 0.0048], ["O", 0.0742, 0.1874, 0.9173], ["Y", 0.0047, 0.0987, 0.0808], ["Y", 0.8166, 0.7658, 0.7875], ["O", 0.8507, 0.3483, 0.9576], ["O", 0.1353, 0.2297, 0.1631], ["Y", 0.556, 0.488, 0.2093], ["O", 0.4213, 0.8492, 0.6354], ["O", 0.716, 0.5856, 0.1242], ["Mg", 0.1206, 0.6711, 0.496], ["O", 0.1153, 0.4754, 0.9598], ["O", 0.1523, 0.0169, 0.3601], ["Y", 0.2138, 0.863, 0.9968], ["Y", 0.4953, 0.2055, 0.3861], ["Mg", 0.1046, 0.5763, 0.1069], ["Y", 0.708, 0.4852, 0.9554], ["Y", 0.3149, 0.91, 0.4711], ["O", 0.3801, 0.442, 0.0938], ["O", 0.1718, 0.7926, 0.604], ["Mg", 0.5792, 0.7784, 0.613], ["O", 0.2857, 0.2563, 0.4009], ["O", 0.7348, 0.6499, 0.6381], ["O", 0.8432, 0.1052, 0.9785], ["O", 0.6401, 0.1442, 0.2609], ["Y", 0.6889, 0.0097, 0.9056], ["O", 0.8818, 0.134, 0.237], ["O", 0.7451, 0.1229, 0.7474], ["Mg", 0.0104, 0.3166, 0.258], ["O", 0.4305, 0.7665, 0.3997], ["Y", 0.0736, 0.9177, 0.7111], ["Y", 0.8578, 0.5718, 0.2572], ["O", 0.2566, 0.0459, 0.6014], ["Y", 0.7442, 0.9957, 0.3314], ["Y", 0.4936, 0.0158, 0.154], ["O", 0.3879, 0.4886, 0.3527], ["O", 0.4863, 0.3334, 0.5561], ["O", 0.0451, 0.9155, 0.0918], ["O", 0.3962, 0.2083, 0.1793], ["Y", 0.4506, 0.2695, 0.0024], ["Y", 0.7464, 0.2298, 0.1078], ["O", 0.3005, 0.9763, 0.122], ["O", 0.7784, 0.8376, 0.9671], ["O", 0.5932, 0.1334, 0.0213], ["Y", 0.3754, 0.6085, 0.9831], ["Y", 0.0596, 0.866, 0.2782], ["O", 0.2316, 0.9763, 0.8405], ["O", 0.3313, 0.7622, 0.8639], ["O", 0.1086, 0.4655, 0.2405], ["Y", 0.2366, 0.1521, 0.7696], ["Y", 0.4298, 0.9326, 0.8055], ["O", 0.9647, 0.605, 0.4535], ["Y", 0.3293, 0.6644, 0.2813], ["Y", 0.9139, 0.209, 0.8114], ["O", 0.795, 0.4112, 0.5435], ["O", 0.9688, 0.6769, 0.1405], ["Y", 0.8299, 0.7474, 0.4943], ["O", 0.8857, 0.8592, 0.3448], ["O", 0.1845, 0.7567, 0.3653], ["Mg", 0.5894, 0.775, 0.3489], ["O", 0.6075, 0.3666, 0.0673], ["O", 0.6453, 0.4122, 0.7643], ["O", 0.8847, 0.8756, 0.6358], ["O", 0.0074, 0.8119, 0.8596], ["O", 0.3553, 0.5288, 0.8006], ["O", 0.8484, 0.3796, 0.2391], ["O", 0.5261, 0.9068, 0.9803], ["Mg", 0.9384, 0.7975, 0.0198], ["Y", 0.6261, 0.7564, 0.0599], ["Y", 0.1376, 0.1574, 0.5021], ["Y", 0.3213, 0.688, 0.679], ["O", 0.4813, 0.6658, 0.159], ["O", 0.6721, 0.8697, 0.4828], ["O", 0.2873, 0.3, 0.8916], ["Y", 0.1956, 0.4342, 0.7739], ["O", 0.0355, 0.1124, 0.6822], ["O", 0.6195, 0.3728, 0.3545], ["O", 0.4969, 0.616, 0.6163], ["O", 0.2352, 0.6892, 0.0983], ["O", 0.4149, 0.0325, 0.3486], ["Y", 0.2769, 0.3666, 0.2426], ["Mg", 0.7971, 0.4931, 0.7018], ["Mg", 0.5253, 0.5388, 0.7658], ["Y", 0.6118, 0.5012, 0.5051], ["O", 0.1938, 0.5354, 0.5837], ["O", 0.4599, 0.1342, 0.7915], ["O", 0.565, 0.6187, 0.9169], ["O", 0.6788, 0.1339, 0.5055], ["O", 0.6477, 0.8884, 0.7436], ["O", 0.6329, 0.8831, 0.2192], ["Mg", 0.7329, 0.9918, 0.6196], ["Mg", 0.3213, 0.3913, 0.5179], ["O", 0.9745, 0.4085, 0.7333], ["Mg", 0.2671, 0.0954, 0.2488], ["Y", 0.7859, 0.2755, 0.3994], ["Y", 0.591, 0.2328, 0.6862], ["Y", 0.0071, 0.4338, 0.5429], ["O", 0.6929, 0.6304, 0.3728], ["O", 0.9924, 0.283, 0.4306], ["O", 0.8415, 0.5832, 0.8508], ["O", 0.2032, 0.3041, 0.6322]]}, "structure_after_r2scan": {"lattice_angstrom": [[11.233, -0.234, -0.072], [-0.234, 11.352, -0.027], [-0.072, -0.027, 11.258]], "sites_fractional": [["Mg", 0.9594, 0.4722, 0.8986], ["Mg", 0.1623, 0.314, 0.004], ["O", 0.0768, 0.1885, 0.9201], ["Y", 0.0066, 0.1016, 0.0875], ["Y", 0.8135, 0.7654, 0.7842], ["O", 0.847, 0.3512, 0.9567], ["O", 0.133, 0.2451, 0.1634], ["Y", 0.5608, 0.4921, 0.2134], ["O", 0.4148, 0.8513, 0.6359], ["O", 0.7172, 0.5933, 0.123], ["Mg", 0.113, 0.6726, 0.4951], ["O", 0.1189, 0.4778, 0.9629], ["O", 0.1467, 0.0143, 0.3547], ["Y", 0.2088, 0.8629, 0.9942], ["Y", 0.5025, 0.1986, 0.383], ["Mg", 0.1078, 0.5779, 0.1111], ["Y", 0.7079, 0.4885, 0.9575], ["Y", 0.3085, 0.9055, 0.4707], ["O", 0.3835, 0.4436, 0.0969], ["O", 0.1678, 0.7931, 0.6035], ["Mg", 0.5663, 0.782, 0.6023], ["O", 0.2897, 0.2435, 0.3983], ["O", 0.7366, 0.6421, 0.6354], ["O", 0.8455, 0.1076, 0.9806], ["O", 0.6409, 0.1407, 0.2564], ["Y", 0.6912, 0.0077, 0.9049], ["O", 0.8802, 0.1398, 0.2381], ["O", 0.7448, 0.1219, 0.7471], ["Mg", 0.0191, 0.335, 0.2608], ["O", 0.4254, 0.7602, 0.4093], ["Y", 0.0758, 0.9202, 0.707], ["Y", 0.8557, 0.5806, 0.2591], ["O", 0.245, 0.0405, 0.599], ["Y", 0.7457, 0.9959, 0.3307], ["Y", 0.4952, 0.0158, 0.15], ["O", 0.3989, 0.482, 0.3649], ["O", 0.4962, 0.3232, 0.5531], ["O", 0.0425, 0.9183, 0.0904], ["O", 0.4015, 0.2086, 0.1814], ["Y", 0.4534, 0.2704, 0.0046], ["Y", 0.7494, 0.2326, 0.1045], ["O", 0.2999, 0.982, 0.1169], ["O", 0.7781, 0.8375, 0.9652], ["O", 0.5937, 0.1355, 0.0139], ["Y", 0.3702, 0.6093, 0.9851], ["Y", 0.0574, 0.857, 0.2727], ["O", 0.2326, 0.977, 0.8399], ["O", 0.3268, 0.7621, 0.8646], ["O", 0.1342, 0.4797, 0.2516], ["Y", 0.2426, 0.1526, 0.7683], ["Y", 0.4267, 0.9321, 0.8067], ["O", 0.9553, 0.6073, 0.4493], ["Y", 0.3233, 0.6523, 0.2883], ["Y", 0.9182, 0.2081, 0.8127], ["O", 0.792, 0.4065, 0.5484], ["O", 0.975, 0.679, 0.1415], ["Y", 0.8226, 0.7483, 0.4921], ["O", 0.8819, 0.8543, 0.3384], ["O", 0.1842, 0.7556, 0.3647], ["Mg", 0.5788, 0.7699, 0.3395], ["O", 0.6113, 0.3684, 0.0725], ["O", 0.6378, 0.4141, 0.7695], ["O", 0.8829, 0.8758, 0.634], ["O", 0.0081, 0.8128, 0.858], ["O", 0.3503, 0.5329, 0.8013], ["O", 0.8575, 0.3907, 0.2389], ["O", 0.527, 0.9054, 0.9797], ["Mg", 0.9371, 0.7957, 0.0171], ["Y", 0.6245, 0.7582, 0.0604], ["Y", 0.1328, 0.1548, 0.4993], ["Y", 0.3148, 0.6864, 0.6788], ["O", 0.4836, 0.6686, 0.173], ["O", 0.6695, 0.8667, 0.4786], ["O", 0.2924, 0.3025, 0.8915], ["Y", 0.1924, 0.4304, 0.77], ["O", 0.0343, 0.1142, 0.6814], ["O", 0.6246, 0.3699, 0.3514], ["O", 0.4929, 0.6142, 0.6168], ["O", 0.239, 0.6936, 0.1013], ["O", 0.4155, 0.026, 0.3474], ["Y", 0.286, 0.3613, 0.2452], ["Mg", 0.7925, 0.4909, 0.7051], ["Mg", 0.5209, 0.5406, 0.7679], ["Y", 0.6081, 0.4983, 0.5051], ["O", 0.1746, 0.5422, 0.595], ["O", 0.4567, 0.1336, 0.7856], ["O", 0.5623, 0.6172, 0.9216], ["O", 0.6886, 0.1279, 0.4984], ["O", 0.6469, 0.8854, 0.7407], ["O", 0.6299, 0.8848, 0.2168], ["Mg", 0.7338, 0.9907, 0.6183], ["Mg", 0.3342, 0.3731, 0.5156], ["O", 0.9774, 0.4038, 0.7375], ["Mg", 0.2734, 0.0907, 0.2549], ["Y", 0.7885, 0.2761, 0.3952], ["Y", 0.5955, 0.2325, 0.6896], ["Y", 0.9986, 0.4388, 0.545], ["O", 0.6837, 0.6275, 0.3691], ["O", 0.9969, 0.29, 0.4305], ["O", 0.8449, 0.5845, 0.8512], ["O", 0.215, 0.3017, 0.6298]]}, "run_times": ["r²SCAN and HSE06 on the channel's crystal in our DFT code (4 atoms): 11 s on 16 vCPUs (Intel Xeon).", "melt, quench and vibrations of the glass with PET-MAD, 6 runs (101 atoms): 1,499 to 1,722 s each on 4 vCPUs (AMD EPYC).", "r²SCAN relaxation of the glass in our DFT code, 6 runs (101 atoms): 136 to 743 s each on 16 vCPUs (AMD EPYC, Intel Xeon).", "levels of the glass in our DFT code, once with HSE06 and twice with dielectric-dependent PBE0, 6 runs (101 atoms): 193 to 607 s each on 16 vCPUs (AMD EPYC, Intel Xeon).", "melt and quench of the insulator on the channel with PET-MAD, 10 runs (285 atoms): 674 to 2,874 s each on 16 vCPUs (AMD EPYC, Intel Xeon).", "r²SCAN relaxation of the stack in our DFT code, 10 runs (375 atoms): 309 to 876 s each on 16 vCPUs (AMD EPYC, Intel Xeon)."]}